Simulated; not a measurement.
{"material": "amorphous SiO₂/largely crystalline HfO₂ with an oxide layer of 50% Ca and 50% V", "family": "dipole layers between amorphous silica and largely crystalline hafnia", "design": {"dopant": "V", "codopant": "Ca", "share": 50}, "added_cations_1e14_per_cm2": {"Ca": 3.63, "V": 3.63}, "method": "Learned potentials made this structure. NEP89 quenched the two films, and PET-MAD relaxed them, and then, with every mass set to 25 u, melted the middle of the stack at 5000 K, held it at 3200 K for 4.5 ps, cooled it to 1400 K in 9 ps and then to 100 K, and relaxed it. r²SCAN at 500 eV (PAW, Γ point, dipole correction) then relaxed it for up to 12 steps, towards 0.12 eV/Å. Atoms tagged 0 stayed where the potentials put them, and those tagged 2 moved as one body. The undoped stacks' and crystalline oxides' values were calculated beforehand in the DFT code, with the same PAW files. A threshold shift is the vacuum step of a blank, which is the same stack with a layer of HfO₂, less this stack's.", "check_against_measurements": "This method missed its check: for six elements, differences between mean shifts were 0.32 V off, where 0.25 was allowed and predicting no change gives 0.44. That supports a large change's direction, and not its size. The other quantities are unchecked. No measured shift was compared for Ca. No measured shift was compared for V.", "limits": "There is no silicon channel, gate metal or fixed charge, and the layer was put at the interface by hand. The potentials have no explicit long-range electrostatics. PET-MAD's energies favour large dipoles more than r²SCAN's do, so it probably exaggerates differences between layers. The slab's free faces can set its gap. The melt's height is fixed by an assumed volume for each oxide, which the added thickness mostly repeats.", "note": "This is one small glass. Its step scatters from glass to glass by 0.6 to 1.2 V, depending on the layer, so only the mean of many is a prediction. A state's shares are as the DFT code divides it among the atoms, and another division would give other shares.", "zero_of_the_shifts": "The blank only adds HfO₂ to HfO₂, which should shift nothing, yet its vacuum step lies 0.26 ± 0.05 V from that of the stack with no layer, for an unknown cause. So the zero of these shifts is unsure by about that much, and those from the blank were mostly more negative than the measured ones.", "threshold_shift_of_all_cells_V": {"mean": -0.454, "standard_error": 0.074, "cells": 126, "mean_from_the_stack_with_no_layer": -0.197}, "r2SCAN": {"vacuum_step_hafnia_less_silica_eV": -2.017, "slab_gap_eV": 2.184, "highest_filled_state_shares": {"O": 0.94, "Si": 0.04, "Hf": 0.0, "Ca": 0.01, "V": 0.0}, "lowest_empty_state_shares": {"O": 0.27, "Si": 0.0, "Hf": 0.03, "Ca": 0.01, "V": 0.69}, "threshold_shift_V": 0.394, "largest_force_left_eV_per_angstrom": 0.1, "dopants": {"Ca": {"effective_coordination_number": 4.84, "oxygen_bond_angstrom": 2.319, "share_of_its_oxygens_on_Si": 0.38, "share_of_its_oxygens_on_Hf": 0.31}, "V": {"effective_coordination_number": 3.61, "oxygen_bond_angstrom": 1.704, "share_of_its_oxygens_on_Si": 0.12, "share_of_its_oxygens_on_Hf": 0.56}}, "Si_O_Si_bridges": 45, "oxygens_on_one_Si": 6, "O_O_bonds": 0}, "structure_from_the_learned_potentials": {"cell_angstrom": [10.5, 10.5, 29.0], "elements": "O Si O Si O O O Si Si Si Si O O O O O O O Si O O O O O O O O Si Si O O O Si Si Si Si O O O O O Si O Si Si O O Si O O O Si Si Si O O Si O O O O O O O O O O Si Si O O Si O O O O Hf O Hf O Hf O O O O O O O Hf O O O O Hf O Hf Hf Hf Hf Hf O O O O O O O O Hf Hf O O O O O O O O Hf Hf O O Hf O Hf O O Hf O Hf O Hf O O Hf O Hf O Hf Hf O Hf O O Ca O V O O O V O O O Ca O O O V Ca O Ca V O O O", "tags": "1110001101110111100011001101110100101100111100011110000000010000010000011221121111111212211212212211222212111121112221121222222221121121221211221111111111111111111111", "positions_angstrom": [[9.23, 5.13, 12.504], [1.464, 0.225, 12.196], [6.063, 2.582, 9.283], [8.991, 2.382, 6.294], [5.299, 9.043, 7.193], [9.316, 6.219, 5.208], [2.318, 7.592, 13.971], [7.744, 0.959, 11.588], [4.609, 7.704, 7.776], [2.021, 5.206, 11.293], [5.294, 2.334, 10.701], [2.66, 10.069, 13.168], [9.418, 9.768, 7.555], [1.154, 1.472, 13.14], [7.131, 5.149, 9.552], [3.308, 6.169, 11.371], [4.492, 5.117, 9.314], [3.86, 3.095, 8.081], [1.38, 1.75, 6.653], [6.755, 5.609, 5.2], [1.765, 4.239, 12.53], [4.445, 7.811, 9.41], [10.026, 8.776, 5.207], [5.055, 3.831, 5.941], [5.498, 3.812, 11.371], [8.314, 1.522, 10.125], [8.08, 2.36, 7.648], [4.416, 7.254, 10.949], [9.791, 6.096, 11.371], [9.114, 7.539, 11.808], [10.437, 7.407, 7.405], [6.082, 1.152, 11.493], [5.292, 5.45, 5.874], [2.692, 6.386, 6.225], [2.791, 1.07, 9.435], [8.342, 5.941, 8.833], [5.796, 6.45, 11.212], [9.575, 5.659, 9.813], [0.071, 2.704, 6.566], [8.96, 0.892, 5.589], [2.062, 4.411, 9.83], [3.449, 8.672, 13.437], [0.872, 6.352, 11.346], [9.526, 9.045, 11.323], [9.948, 10.167, 6.057], [8.339, 5.241, 7.393], [8.464, 3.611, 5.375], [7.335, 1.679, 8.866], [8.154, 9.87, 11.462], [0.226, 9.668, 12.201], [3.722, 2.028, 10.425], [4.161, 2.634, 6.559], [5.199, 0.071, 7.708], [8.218, 5.172, 5.774], [0.951, 0.298, 6.054], [2.693, 2.35, 5.887], [10.4, 7.28, 5.774], [2.547, 5.174, 7.318], [3.906, 0.121, 8.686], [10.169, 8.848, 9.831], [8.208, 7.57, 8.674], [5.4, 6.366, 7.241], [3.919, 6.022, 5.19], [6.625, 0.3, 8.415], [1.715, 1.569, 8.216], [1.886, 0.374, 10.614], [4.995, 1.237, 6.582], [9.597, 8.398, 8.405], [3.162, 4.442, 8.646], [3.12, 7.67, 7.119], [1.366, 6.71, 5.373], [5.756, 5.061, 10.352], [5.394, 2.778, 20.051], [1.838, 9.724, 23.805], [1.839, 6.226, 23.81], [4.011, 4.899, 15.401], [4.027, 4.545, 19.722], [1.836, 2.724, 23.806], [6.632, 9.752, 18.474], [1.426, 9.447, 16.162], [3.948, 0.93, 19.692], [2.547, 7.982, 18.201], [2.869, 2.728, 19.797], [8.078, 2.827, 19.734], [2.584, 0.891, 18.044], [4.243, 4.476, 21.796], [4.372, 8.914, 14.737], [9.492, 4.482, 21.795], [2.988, 7.975, 23.381], [5.353, 9.718, 20.179], [0.111, 1.029, 18.121], [9.496, 7.974, 21.796], [0.055, 7.971, 18.206], [2.985, 0.974, 23.378], [6.763, 0.977, 21.992], [1.41, 6.332, 18.421], [0.402, 9.724, 22.276], [5.653, 6.226, 22.28], [3.928, 7.999, 19.736], [9.179, 7.95, 19.63], [9.489, 0.981, 21.793], [1.518, 4.476, 21.991], [9.529, 9.728, 23.744], [9.527, 2.729, 23.746], [7.767, 8.034, 18.179], [9.53, 6.226, 23.752], [2.687, 4.559, 18.066], [0.0, 4.43, 17.981], [1.359, 9.706, 18.418], [9.294, 4.407, 19.748], [6.767, 4.477, 21.99], [0.102, 6.173, 20.093], [0.186, 2.758, 20.072], [5.273, 4.6, 18.055], [4.239, 0.976, 21.796], [7.09, 6.226, 23.809], [4.28, 9.727, 23.754], [6.227, 6.83, 16.108], [6.512, 2.545, 18.257], [8.234, 0.976, 23.378], [2.796, 9.742, 19.94], [4.28, 6.224, 23.749], [8.239, 7.975, 23.38], [1.522, 7.975, 21.99], [2.985, 4.474, 23.38], [7.086, 2.728, 23.807], [6.77, 7.974, 21.992], [5.649, 2.727, 22.28], [7.088, 9.725, 23.806], [9.221, 0.992, 19.614], [5.383, 6.234, 20.081], [5.65, 9.725, 22.281], [7.79, 0.955, 18.121], [0.117, 9.744, 20.086], [0.4, 2.726, 22.277], [8.073, 5.937, 19.388], [8.237, 4.476, 23.379], [1.514, 0.975, 21.989], [1.495, 2.617, 18.323], [0.402, 6.227, 22.28], [6.528, 9.628, 16.382], [6.454, 6.47, 18.143], [4.245, 7.982, 21.799], [4.276, 2.726, 23.748], [2.218, 0.877, 15.124], [2.814, 6.214, 19.957], [9.344, 4.409, 16.506], [8.128, 9.745, 19.934], [2.414, 2.916, 16.265], [8.394, 1.718, 12.782], [3.98, 3.85, 16.63], [6.962, 8.396, 14.044], [4.243, 8.411, 12.062], [10.21, 7.919, 14.676], [1.843, 4.799, 14.639], [5.216, 2.726, 16.459], [1.326, 6.448, 16.266], [5.235, 8.065, 18.235], [6.004, 8.408, 15.363], [10.049, 3.048, 12.926], [7.937, 3.682, 17.175], [8.375, 6.704, 13.966], [1.178, 7.923, 15.347], [10.192, 3.723, 15.217], [8.881, 5.916, 16.102], [5.298, 0.881, 18.25]]}, "structure_after_r2SCAN": {"cell_angstrom": [10.5, 10.5, 29.0], "elements": "O Si O Si O O O Si Si Si Si O O O O O O O Si O O O O O O O O Si Si O O O Si Si Si Si O O O O O Si O Si Si O O Si O O O Si Si Si O O Si O O O O O O O O O O Si Si O O Si O O O O Hf O Hf O Hf O O O O O O O Hf O O O O Hf O Hf Hf Hf Hf Hf O O O O O O O O Hf Hf O O O O O O O O Hf Hf O O Hf O Hf O O Hf O Hf O Hf O O Hf O Hf O Hf Hf O Hf O O Ca O V O O O V O O O Ca O O O V Ca O Ca V O O O", "tags": "1110001101110111100011001101110100101100111100011110000000010000010000011221121111111212211212212211222212111121112221121222222221121121221211221111111111111111111111", "positions_angstrom": [[9.212, 5.154, 12.456], [1.463, 0.246, 12.114], [6.049, 2.58, 9.278], [8.991, 2.382, 6.294], [5.299, 9.043, 7.193], [9.316, 6.219, 5.208], [2.336, 7.702, 13.798], [7.753, 0.976, 11.58], [4.609, 7.704, 7.776], [2.013, 5.247, 11.229], [5.291, 2.322, 10.698], [2.73, 10.159, 13.03], [9.418, 9.768, 7.555], [1.168, 1.514, 13.026], [7.147, 5.138, 9.569], [3.296, 6.208, 11.355], [4.49, 5.103, 9.333], [3.86, 3.095, 8.081], [1.38, 1.75, 6.653], [6.755, 5.609, 5.2], [1.774, 4.231, 12.422], [4.471, 7.804, 9.398], [10.026, 8.776, 5.207], [5.055, 3.831, 5.941], [5.504, 3.795, 11.38], [8.306, 1.568, 10.124], [8.08, 2.36, 7.648], [4.442, 7.251, 10.924], [9.789, 6.123, 11.338], [9.104, 7.561, 11.759], [10.437, 7.407, 7.405], [6.088, 1.148, 11.486], [5.292, 5.45, 5.874], [2.692, 6.386, 6.225], [2.794, 1.078, 9.408], [8.342, 5.941, 8.833], [5.795, 6.42, 11.227], [9.6, 5.666, 9.786], [0.071, 2.704, 6.566], [8.96, 0.892, 5.589], [2.032, 4.444, 9.789], [3.5, 8.764, 13.326], [0.867, 6.389, 11.341], [9.545, 9.064, 11.294], [9.948, 10.167, 6.057], [8.339, 5.241, 7.393], [8.464, 3.611, 5.375], [7.328, 1.685, 8.859], [8.19, 9.905, 11.407], [0.25, 9.67, 12.178], [3.716, 2.023, 10.427], [4.161, 2.634, 6.559], [5.199, 0.071, 7.708], [8.218, 5.172, 5.774], [0.951, 0.298, 6.054], [2.693, 2.35, 5.887], [10.4, 7.28, 5.774], [2.547, 5.174, 7.318], [3.906, 0.121, 8.686], [10.199, 8.84, 9.816], [8.208, 7.57, 8.674], [5.4, 6.366, 7.241], [3.919, 6.022, 5.19], [6.625, 0.3, 8.415], [1.715, 1.569, 8.216], [1.855, 0.372, 10.539], [4.995, 1.237, 6.582], [9.597, 8.398, 8.405], [3.162, 4.442, 8.646], [3.12, 7.67, 7.119], [1.366, 6.71, 5.373], [5.764, 5.037, 10.352], [5.658, 2.966, 19.7], [2.101, 9.904, 23.457], [2.102, 6.406, 23.462], [4.247, 5.072, 15.05], [4.314, 4.737, 19.373], [2.099, 2.904, 23.458], [6.895, 9.923, 18.129], [1.516, 9.611, 15.888], [4.198, 1.1, 19.342], [2.8, 8.147, 17.867], [3.141, 2.908, 19.442], [8.334, 2.994, 19.402], [2.831, 1.06, 17.685], [4.506, 4.656, 21.448], [4.43, 9.0, 14.623], [9.755, 4.662, 21.447], [3.252, 8.155, 23.033], [5.615, 9.883, 19.827], [0.363, 1.222, 17.792], [9.759, 8.154, 21.448], [0.304, 8.142, 17.887], [3.248, 1.154, 23.03], [7.027, 1.157, 21.644], [1.673, 6.506, 18.13], [0.666, 9.904, 21.928], [5.916, 6.406, 21.932], [4.202, 8.174, 19.38], [9.426, 8.114, 19.289], [9.752, 1.161, 21.445], [1.781, 4.656, 21.643], [9.792, 9.908, 23.396], [9.79, 2.909, 23.398], [8.027, 8.21, 17.829], [9.794, 6.406, 23.404], [2.964, 4.764, 17.738], [0.255, 4.557, 17.682], [1.61, 9.88, 18.089], [9.542, 4.565, 19.427], [7.031, 4.657, 21.642], [0.355, 6.342, 19.766], [0.447, 2.933, 19.754], [5.537, 4.809, 17.689], [4.502, 1.156, 21.448], [7.353, 6.406, 23.461], [4.543, 9.907, 23.406], [6.534, 7.02, 15.728], [6.757, 2.692, 17.909], [8.498, 1.156, 23.03], [3.06, 9.916, 19.593], [4.543, 6.404, 23.401], [8.502, 8.155, 23.032], [1.786, 8.155, 21.642], [3.248, 4.654, 23.032], [7.35, 2.908, 23.459], [7.033, 8.155, 21.644], [5.912, 2.907, 21.932], [7.352, 9.905, 23.458], [9.476, 1.166, 19.278], [5.665, 6.423, 19.731], [5.914, 9.905, 21.933], [8.042, 1.12, 17.798], [0.376, 9.927, 19.748], [0.663, 2.906, 21.929], [8.338, 6.098, 19.024], [8.5, 4.656, 23.031], [1.777, 1.155, 21.641], [1.756, 2.795, 18.001], [0.665, 6.407, 21.932], [6.762, 9.848, 16.039], [6.734, 6.641, 17.775], [4.508, 8.162, 21.451], [4.54, 2.906, 23.4], [2.35, 1.055, 14.921], [3.091, 6.393, 19.647], [9.593, 4.525, 16.23], [8.39, 9.909, 19.595], [2.637, 3.125, 15.971], [8.399, 1.733, 12.774], [4.218, 4.044, 16.298], [6.991, 8.614, 13.693], [4.316, 8.451, 11.988], [10.216, 7.994, 14.499], [2.019, 4.974, 14.425], [5.445, 2.914, 16.149], [1.438, 6.557, 16.028], [5.492, 8.221, 17.859], [6.148, 8.624, 15.076], [10.075, 3.073, 12.779], [8.184, 3.766, 16.83], [8.262, 6.75, 13.843], [1.187, 8.054, 15.152], [10.447, 3.822, 14.969], [9.075, 6.023, 15.869], [5.543, 1.04, 17.903]]}, "run_times": ["melt and quench of 2 cells with the learned potential PET-MAD, 64 runs (166 atoms): 2,355 to 5,177 s each on 4 vCPUs (AMD EPYC, Intel Xeon).", "r²SCAN relaxation, 128 runs (166 atoms): 123 to 894 s each on 16 vCPUs (AMD EPYC, Intel Xeon).", "HSE06 single point, 4 runs (166 atoms): 862 to 1,132 s each on 16 vCPUs (Intel Xeon)."]}